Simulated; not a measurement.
{"material": "amorphous SiO₂/largely crystalline HfO₂ with an oxide layer of 50% Ag and 50% Tl", "family": "dipole layers between amorphous silica and largely crystalline hafnia", "design": {"dopant": "Ag", "codopant": "Tl", "share": 50}, "added_cations_1e14_per_cm2": {"Ag": 3.63, "Tl": 3.63}, "method": "Learned potentials made this structure. NEP89 quenched the two films, and PET-MAD relaxed them, and then, with every mass set to 25 u, melted the middle of the stack at 5000 K, held it at 3200 K for 4.5 ps, cooled it to 1400 K in 9 ps and then to 100 K, and relaxed it. r²SCAN at 500 eV (PAW, Γ point, dipole correction) then relaxed it for up to 12 steps, towards 0.12 eV/Å. Atoms tagged 0 stayed where the potentials put them, and those tagged 2 moved as one body. The undoped stacks' and crystalline oxides' values were calculated beforehand in the DFT code, with the same PAW files. A threshold shift is the vacuum step of a blank, which is the same stack with a layer of HfO₂, less this stack's.", "check_against_measurements": "This method missed its check: for six elements, differences between mean shifts were 0.32 V off, where 0.25 was allowed and predicting no change gives 0.44. That supports a large change's direction, and not its size. The other quantities are unchecked. No measured shift was compared for Ag. No measured shift was compared for Tl.", "limits": "There is no silicon channel, gate metal or fixed charge, and the layer was put at the interface by hand. The potentials have no explicit long-range electrostatics. PET-MAD's energies favour large dipoles more than r²SCAN's do, so it probably exaggerates differences between layers. The slab's free faces can set its gap. The melt's height is fixed by an assumed volume for each oxide, which the added thickness mostly repeats.", "note": "This is one small glass. Its step scatters from glass to glass by 0.6 to 1.2 V, depending on the layer, so only the mean of many is a prediction. A state's shares are as the DFT code divides it among the atoms, and another division would give other shares.", "zero_of_the_shifts": "The blank only adds HfO₂ to HfO₂, which should shift nothing, yet its vacuum step lies 0.26 ± 0.05 V from that of the stack with no layer, for an unknown cause. So the zero of these shifts is unsure by about that much, and those from the blank were mostly more negative than the measured ones.", "threshold_shift_of_all_cells_V": {"mean": -0.949, "standard_error": 0.081, "cells": 123, "mean_from_the_stack_with_no_layer": -0.672}, "r2SCAN": {"vacuum_step_hafnia_less_silica_eV": -0.19, "slab_gap_eV": 2.48, "highest_filled_state_shares": {"O": 0.47, "Si": 0.0, "Hf": 0.03, "Ag": 0.39, "Tl": 0.12}, "lowest_empty_state_shares": {"O": 0.38, "Si": 0.01, "Hf": 0.03, "Ag": 0.39, "Tl": 0.2}, "threshold_shift_V": -0.826, "largest_force_left_eV_per_angstrom": 0.096, "dopants": {"Ag": {"effective_coordination_number": 2.57, "oxygen_bond_angstrom": 2.264, "share_of_its_oxygens_on_Si": 0.11, "share_of_its_oxygens_on_Hf": 1.0}, "Tl": {"effective_coordination_number": 2.6, "oxygen_bond_angstrom": 2.511, "share_of_its_oxygens_on_Si": 0.0, "share_of_its_oxygens_on_Hf": 1.0}}, "Si_O_Si_bridges": 47, "oxygens_on_one_Si": 2, "O_O_bonds": 0}, "structure_from_the_learned_potentials": {"cell_angstrom": [10.5, 10.5, 29.0], "elements": "O Si O O O Si Si Si Si O O Si O O O O Si O O O O O O Si O Si O O O O O Si O O O O Si O O Si O O Si O Si Si O O O Si Si Si Si O Si Si O Si O O O Si Si O O O O O O O O O O Hf O O O Hf Hf Hf O O O Hf O O O O Hf Hf Hf Hf O Hf Hf O O O O O Hf Hf O O O Hf Hf Hf O O O O O O O Hf O O O O O O O Hf O O Hf Hf Hf O O Hf O O O O Hf O O O O O O Hf Ag O O Tl O Ag Ag Tl Ag Tl O Tl", "tags": "100111011111110000011000110101110111101010111000010100011101000001110001222211122121211111112122112221212221222211121112211212122111221122112212111111111111", "positions_angstrom": [[4.678, 10.012, 12.025], [4.524, 10.298, 5.885], [1.972, 4.996, 6.431], [3.208, 10.396, 9.901], [2.307, 4.21, 11.034], [4.461, 2.481, 11.918], [3.104, 3.962, 7.001], [9.998, 6.395, 12.123], [5.686, 9.018, 11.254], [0.965, 8.508, 10.275], [8.53, 6.157, 12.798], [0.72, 8.918, 11.826], [3.141, 1.534, 11.952], [7.537, 2.782, 10.265], [4.598, 0.019, 7.523], [3.506, 0.895, 5.221], [0.924, 6.164, 6.896], [7.426, 4.479, 6.278], [9.435, 8.549, 8.595], [0.439, 5.149, 12.434], [7.244, 9.336, 11.595], [1.912, 10.171, 6.826], [0.801, 6.593, 8.465], [9.848, 1.529, 6.229], [0.346, 7.637, 12.748], [7.31, 5.208, 12.303], [3.828, 8.836, 5.66], [8.362, 1.203, 12.238], [4.62, 3.964, 6.334], [4.373, 3.419, 13.191], [4.391, 5.697, 10.553], [10.454, 7.574, 9.413], [3.237, 8.404, 8.179], [5.9, 1.732, 12.037], [5.86, 5.557, 12.912], [3.14, 5.932, 12.823], [3.221, 10.5, 11.527], [7.57, 10.186, 7.478], [7.646, 3.668, 12.757], [2.565, 8.672, 6.705], [9.896, 9.801, 11.972], [9.697, 3.078, 6.635], [7.353, 2.367, 11.814], [5.177, 7.661, 11.924], [4.588, 6.181, 12.079], [2.15, 1.126, 6.104], [9.974, 0.565, 7.542], [9.91, 5.659, 6.512], [6.497, 2.114, 6.865], [3.592, 4.389, 10.039], [7.138, 0.727, 6.294], [8.518, 10.34, 11.389], [8.919, 4.444, 6.984], [8.658, 4.427, 8.602], [4.135, 9.626, 8.807], [7.348, 4.198, 9.506], [5.431, 9.088, 9.65], [2.002, 4.686, 12.581], [6.092, 4.233, 8.48], [2.054, 9.675, 12.284], [2.488, 2.455, 7.0], [8.942, 10.105, 8.36], [6.124, 3.7, 6.937], [1.508, 7.546, 6.222], [8.492, 1.073, 5.45], [7.213, 5.295, 10.685], [8.674, 0.198, 9.831], [9.693, 6.688, 10.547], [3.309, 4.565, 8.466], [6.03, 0.002, 5.349], [0.724, 1.404, 5.372], [4.523, 3.117, 10.417], [3.598, 2.792, 21.961], [5.348, 3.908, 22.242], [0.101, 5.319, 21.76], [5.341, 5.279, 23.711], [8.836, 8.344, 16.162], [7.253, 0.217, 19.65], [7.127, 5.586, 19.628], [7.101, 1.326, 23.351], [7.098, 0.069, 21.77], [6.756, 1.847, 18.595], [1.847, 0.029, 23.723], [5.322, 3.247, 18.17], [7.095, 8.043, 21.952], [5.372, 9.758, 20.042], [1.864, 9.426, 20.199], [8.946, 2.248, 16.368], [3.444, 5.65, 19.741], [3.424, 0.082, 19.57], [0.076, 5.525, 19.5], [2.041, 3.002, 18.34], [3.586, 5.319, 21.76], [8.698, 2.927, 18.29], [8.852, 3.907, 22.245], [8.845, 5.282, 23.712], [0.106, 3.787, 18.253], [5.408, 4.234, 20.057], [8.853, 0.03, 23.722], [5.348, 0.03, 23.725], [5.346, 9.16, 22.252], [3.499, 2.66, 14.937], [3.595, 0.068, 21.768], [3.74, 9.445, 18.014], [0.1, 2.792, 21.963], [3.592, 6.57, 23.346], [1.848, 3.91, 22.248], [0.146, 10.43, 19.633], [0.1, 0.07, 21.764], [0.094, 8.044, 21.955], [5.352, 2.472, 23.771], [1.84, 7.723, 23.775], [8.724, 4.139, 20.059], [5.053, 6.842, 19.492], [9.102, 1.314, 19.42], [3.599, 1.323, 23.351], [7.15, 4.32, 17.991], [7.119, 6.966, 18.104], [5.185, 7.844, 16.264], [1.851, 2.472, 23.779], [5.346, 7.72, 23.773], [10.424, 9.401, 18.013], [3.726, 0.774, 14.78], [7.093, 6.573, 23.341], [8.884, 6.666, 19.916], [7.091, 5.318, 21.756], [5.473, 8.324, 18.15], [8.846, 9.16, 22.248], [0.1, 1.321, 23.352], [1.908, 3.687, 13.84], [1.908, 4.093, 20.139], [8.876, 8.041, 18.269], [7.102, 2.793, 21.958], [8.842, 7.722, 23.772], [5.064, 3.169, 16.132], [1.785, 6.601, 19.493], [1.844, 9.16, 22.249], [3.594, 8.043, 21.961], [1.579, 1.203, 19.071], [3.57, 4.497, 18.085], [1.845, 5.28, 23.722], [8.849, 2.473, 23.778], [8.808, 9.348, 20.11], [0.094, 6.574, 23.345], [8.83, 0.054, 16.102], [7.141, 9.531, 18.066], [10.154, 6.531, 17.763], [5.853, 10.062, 14.904], [2.124, 2.739, 16.392], [0.093, 3.0, 15.12], [7.146, 3.033, 15.322], [7.391, 6.418, 15.656], [2.748, 9.771, 16.005], [0.664, 7.978, 16.13], [3.942, 1.922, 18.818], [3.622, 6.104, 15.772]]}, "structure_after_r2SCAN": {"cell_angstrom": [10.5, 10.5, 29.0], "elements": "O Si O O O Si Si Si Si O O Si O O O O Si O O O O O O Si O Si O O O O O Si O O O O Si O O Si O O Si O Si Si O O O Si Si Si Si O Si Si O Si O O O Si Si O O O O O O O O O O Hf O O O Hf Hf Hf O O O Hf O O O O Hf Hf Hf Hf O Hf Hf O O O O O Hf Hf O O O Hf Hf Hf O O O O O O O Hf O O O O O O O Hf O O Hf Hf Hf O O Hf O O O O Hf O O O O O O Hf Ag O O Tl O Ag Ag Tl Ag Tl O Tl", "tags": "100111011111110000011000110101110111101010111000010100011101000001110001222211122121211111112122112221212221222211121112211212122111221122112212111111111111", "positions_angstrom": [[4.73, 10.172, 11.968], [4.524, 10.298, 5.885], [1.972, 4.996, 6.431], [3.218, 10.456, 9.868], [2.281, 4.322, 10.987], [4.401, 2.626, 11.984], [3.104, 3.962, 7.001], [9.963, 6.52, 12.115], [5.69, 9.092, 11.257], [0.987, 8.542, 10.257], [8.503, 6.298, 12.8], [0.74, 9.01, 11.796], [3.127, 1.62, 11.972], [7.465, 2.83, 10.306], [4.598, 0.019, 7.523], [3.506, 0.895, 5.221], [0.924, 6.164, 6.896], [7.426, 4.479, 6.278], [9.435, 8.549, 8.595], [0.402, 5.266, 12.335], [7.258, 9.377, 11.588], [1.912, 10.171, 6.826], [0.801, 6.593, 8.465], [9.848, 1.529, 6.229], [0.322, 7.757, 12.737], [7.314, 5.325, 12.282], [3.828, 8.836, 5.66], [8.302, 1.264, 12.228], [4.62, 3.964, 6.334], [4.221, 3.718, 13.111], [4.408, 5.771, 10.523], [10.471, 7.601, 9.41], [3.237, 8.404, 8.179], [5.854, 1.942, 12.225], [5.861, 5.68, 12.872], [3.076, 6.11, 12.737], [3.249, 10.605, 11.494], [7.57, 10.186, 7.478], [7.688, 3.8, 12.753], [2.565, 8.672, 6.705], [9.932, 9.929, 11.91], [9.697, 3.078, 6.635], [7.32, 2.474, 11.875], [5.096, 7.781, 11.938], [4.561, 6.276, 12.054], [2.15, 1.126, 6.104], [9.974, 0.565, 7.542], [9.91, 5.659, 6.512], [6.497, 2.114, 6.865], [3.6, 4.454, 10.039], [7.138, 0.727, 6.294], [8.511, 10.412, 11.376], [8.919, 4.444, 6.984], [8.658, 4.427, 8.602], [4.135, 9.626, 8.807], [7.342, 4.232, 9.514], [5.431, 9.102, 9.646], [1.972, 4.847, 12.516], [6.092, 4.233, 8.48], [2.09, 9.75, 12.237], [2.488, 2.455, 7.0], [8.942, 10.105, 8.36], [6.124, 3.7, 6.937], [1.508, 7.546, 6.222], [8.492, 1.073, 5.45], [7.233, 5.37, 10.657], [8.646, 0.235, 9.806], [9.654, 6.784, 10.54], [3.309, 4.565, 8.466], [6.03, 0.002, 5.349], [0.724, 1.404, 5.372], [4.512, 3.18, 10.447], [3.488, 4.033, 21.961], [5.238, 5.149, 22.242], [-0.009, 6.559, 21.76], [5.232, 6.52, 23.711], [8.713, 9.437, 16.143], [7.155, 1.418, 19.658], [7.012, 6.785, 19.624], [6.991, 2.566, 23.351], [6.989, 1.31, 21.77], [6.653, 3.061, 18.651], [1.737, 1.27, 23.723], [5.216, 4.431, 18.181], [6.986, 9.283, 21.952], [5.28, 10.949, 20.056], [1.756, 10.633, 20.193], [8.859, 3.352, 16.442], [3.333, 6.841, 19.726], [3.316, 1.298, 19.577], [-0.02, 6.716, 19.497], [1.934, 4.178, 18.33], [3.476, 6.56, 21.76], [8.6, 4.126, 18.317], [8.742, 5.148, 22.245], [8.735, 6.523, 23.712], [0.012, 4.976, 18.241], [5.294, 5.45, 20.047], [8.744, 1.27, 23.722], [5.239, 1.271, 23.725], [5.236, 10.401, 22.252], [3.483, 3.324, 15.052], [3.485, 1.309, 21.768], [3.678, 10.688, 18.029], [-0.009, 4.033, 21.962], [3.482, 7.811, 23.346], [1.739, 5.15, 22.248], [0.046, 11.615, 19.619], [-0.01, 1.311, 21.764], [-0.016, 9.285, 21.955], [5.242, 3.713, 23.771], [1.731, 8.964, 23.775], [8.621, 5.35, 20.056], [4.942, 8.043, 19.509], [9.003, 2.506, 19.421], [3.49, 2.564, 23.351], [7.042, 5.516, 17.978], [7.001, 8.157, 18.1], [5.037, 9.013, 16.305], [1.741, 3.713, 23.779], [5.236, 8.961, 23.773], [10.286, 10.592, 17.987], [3.871, 1.479, 15.059], [6.983, 7.814, 23.341], [8.778, 7.874, 19.918], [6.981, 6.559, 21.756], [5.359, 9.536, 18.199], [8.736, 10.401, 22.248], [-0.01, 2.562, 23.352], [1.83, 3.916, 13.816], [1.809, 5.31, 20.13], [8.755, 9.223, 18.295], [6.992, 4.034, 21.958], [8.732, 8.963, 23.772], [4.964, 4.19, 16.139], [1.682, 7.803, 19.475], [1.734, 10.401, 22.249], [3.484, 9.284, 21.961], [1.471, 2.411, 19.107], [3.467, 5.696, 18.033], [1.735, 6.521, 23.722], [8.74, 3.714, 23.778], [8.704, 10.548, 20.109], [-0.016, 7.815, 23.345], [8.743, 1.17, 16.112], [7.039, 10.732, 18.06], [10.031, 7.697, 17.765], [6.041, 10.926, 14.91], [2.098, 3.666, 16.449], [0.036, 3.616, 15.12], [6.964, 3.721, 15.39], [7.276, 7.495, 15.672], [2.85, 10.192, 15.884], [0.46, 9.077, 16.094], [3.839, 3.151, 18.882], [3.613, 7.148, 15.672]]}, "run_times": ["melt and quench of 2 cells with the learned potential PET-MAD, 64 runs (156 atoms): 1,989 to 6,281 s each on 4 vCPUs (AMD EPYC, Intel Xeon).", "r²SCAN relaxation, 124 runs (156 atoms): 122 to 889 s each on 16 vCPUs (AMD EPYC, Intel Xeon).", "HSE06 single point, 4 runs (156 atoms): 450 to 810 s each on 16 vCPUs (AMD EPYC, Intel Xeon)."]}